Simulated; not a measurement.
{"formula": "MnCo6P4", "space_group": "P-6m2", "property": "a calculation that gave no result", "of": {"calculation": "the Boltzmann equation for a magnet"}, "method": {"name": "An attempt at harmonic phonons and their coupling to each spin's electrons by linear response in PBEsol, without spin–orbit coupling, and then at the Boltzmann equation", "program": "dft"}, "notes": ["The remaining notes are on the crystal's structure and ground state.", "r²SCAN puts the magnetic metals Cr, Fe and Co too low in energy beside many of their compounds, so one that has been made can seem unstable, most of all where that element is among its competing phases.", "r²SCAN can give a metal moments that are too large, or that the real one lacks, and can choose the wrong order."], "caution": "The crystal's structure or ground state is in some doubt; see the notes after the results.", "structure": {"cell": {"a": 6.488, "c": 3.321}, "sites": [["Mn", "1a", 0, 0, 0], ["Co", "3j", 0.5358, 0.4642, 0], ["Co", "3k", 0.1979, 0.8021, 0.5], ["P", "1c", "1/3", "2/3", 0], ["P", "3k", 0.8165, 0.1835, 0.5]], "relaxed_in": "r²SCAN", "starting_structure": "a calculated one from the Alexandria database"}, "ground_state": {"method": "r²SCAN", "program": "dft", "energy_above_hull_meV_per_atom": 8, "magnetic_order": "antiferromagnetic"}, "notes_on_the_results": {"notes": ["It was stopped before it finished.", "The remaining notes are on the crystal's structure and ground state.", "A non-collinear magnetic order, of which none was calculated, is likely to be lower."]}, "run_times": {"this_calculation": ["PBEsol single point (22 atoms, 36 k-points, spin-polarised): 17 s on 4 vCPUs (AMD EPYC).", "PBEsol single point (22 atoms, 432 k-points, spin-polarised): 54 s on 16 vCPUs (Intel Xeon).", "PBEsol relaxation (22 atoms, 180 k-points, spin-polarised, 6 steps): 46 s on 16 vCPUs (Intel Xeon).", "PBEsol DFPT electron–phonon coupling with its ground state and Boltzmann resistivity, unfinished (22 atoms, 243 k-points, 9-point q-mesh, spin-polarised): 20 h on 60 vCPUs (Intel Xeon).", "Together these used 1201 vCPU-hours."]}}